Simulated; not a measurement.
{"formula": "Ni(SO4)2", "space_group": "R3", "property": "effective masses", "method": {"name": "r²SCAN+U without spin–orbit coupling or phonons, as the bare bands' conductivity masses, averaged over each edge's carriers at 300 K", "program": "The DFT code and BoltzTraP2 26.3.1"}, "notes": ["A carrier's mass is the harmonic mean over directions.", "The distance to the next band is the least at one k-point, among the states within 0.1 eV of the edge.", "A density-of-states mass is that of one band with both spins which would hold as many carriers.", "The moments are held in their order, which a real crystal may have lost at 300 K. Another order, even of nearly the same energy, can halve or double a heavy mass.", "Values are capped at 50 mₑ. A heavier mass is only rough, and the interpolation's noise can make it far too light.", "These masses can depend strongly on the U, and with the same U two codes differed by a quarter in one of our tests. Real carriers in such a crystal may hop as small polarons, which are left out.", "Coordinates of k are in the reciprocal axes of the conventional cell.", "The remaining notes are on the crystal's structure and ground state.", "In our tests on oxides, the gap in r²SCAN with a U missed measured ones by 0.5 eV on average, and was about as often too wide as too narrow.", "r²SCAN+U can choose the wrong magnetic order, or give one to a crystal that really has none."], "caution": "Some of these results are doubtful; see the notes after them.", "structure": {"cell": {"a": 8.254, "c": 22.818}, "sites": [["Ni", "3a", 0, 0, 0], ["Ni", "3a", 0, 0, 0.2023], ["Ni", "3a", 0, 0, 0.5119], ["S", "9b", -0.0022, 0.7113, 0.1068], ["S", "9b", 0.0337, 0.3664, 0.2698], ["O", "9b", 0.0063, 0.7968, 0.0507], ["O", "9b", 0.0509, 0.2178, 0.9456], ["O", "9b", 0.0903, 0.234, 0.56], ["O", "9b", 0.0883, 0.2298, 0.2534], ["O", "9b", 0.1447, 0.4698, 0.3226], ["O", "9b", 0.1642, 0.7311, 0.4359], ["O", "9b", 0.1889, 0.7561, 0.8191], ["O", "9b", 0.1865, 0.7432, 0.1231]], "relaxed_in": "r²SCAN+U (U = 2.4 eV on Ni)", "starting_structure": "a calculated one from the Materials Project"}, "values": {"electron_mass_mₑ": 4.6, "electron_masses_by_direction_mₑ": {"in the ab plane": 3.1, "along c": "over 50"}, "electron_density_of_states_mass_mₑ": 3.9, "effective_density_of_conduction_states_at_300_K_per_cm3": 2e+20, "conduction_bottom_at": "Γ", "distance_to_the_next_conduction_band_of_its_spin_eV": 0.13, "distance_to_the_conduction_bottom_of_the_other_spin_eV": 4.07, "hole_mass_mₑ": 27, "hole_masses_by_direction_mₑ": {"in the ab plane": 36, "along c": 18}, "hole_density_of_states_mass_mₑ": 13, "effective_density_of_valence_states_at_300_K_per_cm3": 1.2e+21, "valence_top_at": "zone-boundary point k = (0.5, 0, 0.5)", "distance_to_the_next_valence_band_of_its_spin_eV": 0.0, "distance_to_the_valence_top_of_the_other_spin_eV": 0.16}, "ground_state": {"method": "r²SCAN+U", "program": "dft", "energy_above_hull_meV_per_atom": 165, "magnetic_order": "ferrimagnetic"}, "notes_on_the_results": {"notes": ["Electrons, whose edge lies at Γ: 3.10 mₑ in the ab plane and 1700 along c, with a harmonic mean of 4.64. Their density-of-states mass, that of one band with both spins which would hold as many carriers as all their valleys do, is 3.93 mₑ. At the edge's own wavevector, the next band of its spin lies 0.19 eV higher. Among the states within 0.1 eV of the edge, that vertical distance falls to about 0.13 eV. The other spin's edge lies about 4.07 eV higher.", "HSE06 puts the conduction bottom near k = (0, 0, 1), so the electrons' masses may differ from these.", "HSE06 puts the valence top near k = (0, 0, 1), so the holes' masses may differ from these.", "The gap of these bands, 0.41 eV, is well under HSE06's, 1.62, but HSE06 can overstate the gaps of such compounds, so either may be the nearer.", "The real crystal may be a metal, without these band edges."], "on_the_method": {"known_error": "We have no test on magnets or on bands as narrow as its electrons' and holes', whose masses depend strongly on the functional and the U, and whose real carriers often hop as small polarons."}}, "run_times": {"this_property": ["r²SCAN+U single point with band energies, 6 runs (33 atoms, 98 k-points, spin-polarised): from 41 s (bands at 2 k-points) to 4.9 min (bands at 320 k-points) on 16 vCPUs (Intel Xeon), summing to 13 min.", "BoltzTraP2, band interpolation and Boltzmann transport (33 atoms, 21 bands, 175 irreducible k-points): 6 s on 4 vCPUs (AMD EPYC).", "Together these used 3.6 vCPU-hours."]}}